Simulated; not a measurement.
{"material": "amorphous Ti₀.₉Al₀.₁O₁.₉₅ on Ge", "family": "amorphous insulators on silicon, germanium and other cubic channels", "design": {"channel": "Ge", "host": "Ti", "guest": "Al", "share": 0.1, "nitrogen": 0}, "what": "one periodic stack of amorphous Ti₀.₉Al₀.₁O₁.₉₅ and Ge(001), with two interfaces", "formula": "Al4Ti39Ge88O100", "method": "A stack is periodic, with two abrupt interfaces on Ge(001), and has no native oxide, interlayer, hydrogen or fixed charge. The insulator has just enough extra anions to take the electrons of the faces' cut bonds. The insulator was melted and quenched between the faces by the learned potential PET-MAD, with every mass set to 25 u, under restraints that keep the channel whole, its back bonds free of anions, the anions apart and the film unpolarised. Then r²SCAN relaxed it for up to about eight steps at one k-point, with the channel's inner planes held, and lined up the two sides by the potentials at their atoms. The insulator's edges are medians over 6 cells of the glass alone, which PET-MAD quenched and r²SCAN relaxed. They are from PBE0 with 1/ε∞ of exact exchange, in one snapshot of PET-MAD's zero-point and 300 K vibrations. The channel's edges are HSE06's at r²SCAN's lattice, with the valence edge raised as spin–orbit coupling raises r²SCAN's. The code is our DFT code, but for the channel's lattice and spin–orbit shift and the glass's ε∞, which are VASP's.", "check_against_measurements": {"summary": "This method failed its check, against internal photoemission from one group on 12 channels and photoemission from seven groups on silicon. Between channels, a change in the insulator's conduction edge over the channel's valence edge was 0.68 eV off (root mean square), where 0.5 was allowed and predicting no change gives 0.70. A change of insulator was 0.69 eV off for electrons, against 0.64, and 0.87 for holes, against 0.92. Without silica, both were about twice as far off as predicting no change. Against internal photoemission, the conduction edges of insulators other than silica lay 0.5 eV too low on silicon, on average, and 0.5 eV too high on germanium. Barriers for holes were 0.7 eV too high on average, and Al₂O₃'s and HfO₂'s on silicon 0.9 to 2.3 eV too high. Nine of the alloy channels weren't compared, SiGe among them. The channel's gap, which the barrier for electrons subtracts, is unchecked, as are the density, the permittivity and the bonds.", "properties": {}}, "caveats": ["The potential feels no long-range field, and it sets where the ions near the interface end up, and so the interface's dipole. Melting eight pairs again in r²SCAN moved their mean barriers by up to 0.7 eV, and the standard errors leave that out.", "A stack has a gap if r²SCAN gives it over 0.3 eV at its one k-point. The others are averaged in, and the mean is unsound if they are the majority.", "By our own rule, a cell is partly crystallised if its cations' strongest Bragg peak is over half a perfect crystal's. Glassy ones have 0.15 to 0.4 of it, and some lie between.", "The hybrid's gaps of these glasses can miss those of real films by about 2 eV either way. Silica's is 9.9 eV against a measured 8.9 (Afanas'ev and Stesmans, 2000)."], "this_stack": {"electron_barrier_ev": 1.214, "hole_barrier_ev": 2.922, "r2scan_gap_at_one_k_point_ev": 0.828}, "mean_of_all_stacks": {"electron_barrier_ev": 1.096, "hole_barrier_ev": 3.04, "percent_with_a_gap": 100.0}, "partly_crystallised": false, "strongest_bragg_peak_of_the_cations": 0.261, "mean_atom_of_the_channel_faces": {"bonds_to_insulator_anions": 2.0, "bonds_to_insulator_cations": 0.0, "bonds_along_the_face": 0.0, "share_with_under_four_bonds": 0.0}, "largest_force_left_ev_angstrom": 0.474, "quench_ps": 14.7, "structure_from_learned_potential": {"lattice_angstrom": [[11.361, 0.0, 0.0], [0.0, 11.361, 0.0], [0.0, 0.0, 31.243]], "sites_fractional": [["Ge", 0.02, 0.0278, 0.4622], ["Ge", 0.2335, 0.2301, 0.4475], ["Ge", 0.0034, 0.4977, 0.4439], ["Ge", 0.2141, 0.6899, 0.4658], ["Ge", 0.4777, 0.9663, 0.4627], ["Ge", 0.807, 0.292, 0.4512], ["Ge", 0.5382, 0.5244, 0.4574], ["Ge", 0.744, 0.7324, 0.4536], ["Ge", 0.1304, 0.3723, 0.4028], ["Ge", 0.3822, 0.1106, 0.4117], ["Ge", 0.1262, 0.8663, 0.4195], ["Ge", 0.3767, 0.621, 0.4151], ["Ge", 0.637, 0.3774, 0.4115], ["Ge", 0.889, 0.1286, 0.4091], ["Ge", 0.6234, 0.8731, 0.4127], ["Ge", 0.8739, 0.6268, 0.4048], ["Ge", 0.0026, 0.2491, 0.3607], ["Ge", 0.2486, 0.9915, 0.3671], ["Ge", 0.0034, 0.7569, 0.3657], ["Ge", 0.2585, 0.5034, 0.3639], ["Ge", 0.5032, 0.2489, 0.3672], ["Ge", 0.7502, 0.0018, 0.367], ["Ge", 0.4971, 0.7508, 0.3663], ["Ge", 0.7493, 0.4997, 0.3622], ["Ge", 0.125, 0.125, 0.3182], ["Ge", 0.375, 0.375, 0.3182], ["Ge", 0.125, 0.625, 0.3182], ["Ge", 0.375, 0.875, 0.3182], ["Ge", 0.625, 0.125, 0.3182], ["Ge", 0.875, 0.375, 0.3182], ["Ge", 0.625, 0.625, 0.3182], ["Ge", 0.875, 0.875, 0.3182], ["Ge", 0.0, 0.0, 0.2727], ["Ge", 0.25, 0.25, 0.2727], ["Ge", 0.0, 0.5, 0.2727], ["Ge", 0.25, 0.75, 0.2727], ["Ge", 0.5, 0.0, 0.2727], ["Ge", 0.75, 0.25, 0.2727], ["Ge", 0.5, 0.5, 0.2727], ["Ge", 0.75, 0.75, 0.2727], ["Ge", 0.125, 0.375, 0.2273], ["Ge", 0.375, 0.125, 0.2273], ["Ge", 0.125, 0.875, 0.2273], ["Ge", 0.375, 0.625, 0.2273], ["Ge", 0.625, 0.375, 0.2273], ["Ge", 0.875, 0.125, 0.2273], ["Ge", 0.625, 0.875, 0.2273], ["Ge", 0.875, 0.625, 0.2273], ["Ge", 0.0, 0.25, 0.1818], ["Ge", 0.25, 0.0, 0.1818], ["Ge", 0.0, 0.75, 0.1818], ["Ge", 0.25, 0.5, 0.1818], ["Ge", 0.5, 0.25, 0.1818], ["Ge", 0.75, 0.0, 0.1818], ["Ge", 0.5, 0.75, 0.1818], ["Ge", 0.75, 0.5, 0.1818], ["Ge", 0.125, 0.125, 0.1364], ["Ge", 0.375, 0.375, 0.1364], ["Ge", 0.125, 0.625, 0.1364], ["Ge", 0.375, 0.875, 0.1364], ["Ge", 0.625, 0.125, 0.1364], ["Ge", 0.875, 0.375, 0.1364], ["Ge", 0.625, 0.625, 0.1364], ["Ge", 0.875, 0.875, 0.1364], ["Ge", 0.9949, 0.0021, 0.091], ["Ge", 0.254, 0.2477, 0.0931], ["Ge", 0.9963, 0.5064, 0.0903], ["Ge", 0.2456, 0.7557, 0.0887], ["Ge", 0.4985, 0.001, 0.0894], ["Ge", 0.7448, 0.2535, 0.0898], ["Ge", 0.497, 0.5058, 0.0904], ["Ge", 0.7543, 0.7453, 0.091], ["Ge", 0.1339, 0.3826, 0.0528], ["Ge", 0.3704, 0.1266, 0.044], ["Ge", 0.1145, 0.8793, 0.0432], ["Ge", 0.375, 0.6345, 0.0443], ["Ge", 0.6236, 0.3838, 0.0446], ["Ge", 0.8659, 0.1233, 0.0461], ["Ge", 0.6271, 0.8697, 0.0488], ["Ge", 0.8725, 0.6244, 0.0406], ["Ge", 0.0111, 0.2516, 0.0137], ["Ge", 0.2133, 0.0321, 0.9998], ["Ge", 0.971, 0.778, 0.9951], ["Ge", 0.2599, 0.4932, 0.0034], ["Ge", 0.4704, 0.2837, 0.0034], ["Ge", 0.7551, 0.9788, 0.0017], ["Ge", 0.5231, 0.7382, 0.0003], ["Ge", 0.727, 0.5193, 0.9942], ["O", 0.2725, 0.2535, 0.9215], ["O", 0.4214, 0.3134, 0.7311], ["O", 0.2073, 0.835, 0.5871], ["O", 0.1115, 0.1536, 0.9861], ["O", 0.1269, 0.143, 0.4788], ["O", 0.4817, 0.8135, 0.9542], ["O", 0.0681, 0.861, 0.7905], ["O", 0.0749, 0.309, 0.8278], ["O", 0.5211, 0.2141, 0.8788], ["O", 0.6, 0.9598, 0.622], ["O", 0.0228, 0.744, 0.9424], ["Ti", 0.2306, 0.1762, 0.5408], ["Ti", 0.5813, 0.7524, 0.7283], ["O", 0.1213, 0.6113, 0.6028], ["O", 0.5325, 0.2155, 0.4831], ["Ti", 0.2457, 0.0418, 0.6894], ["O", 0.8818, 0.7448, 0.8279], ["Ti", 0.1016, 0.6038, 0.9125], ["O", 0.9761, 0.5157, 0.9075], ["O", 0.102, 0.5807, 0.4768], ["O", 0.4274, 0.9693, 0.88], ["O", 0.4618, 0.7571, 0.6655], ["O", 0.6394, 0.6327, 0.4766], ["O", 0.009, 0.2128, 0.9103], ["O", 0.207, 0.7593, 0.6613], ["Ti", 0.8948, 0.3153, 0.9239], ["O", 0.0245, 0.3325, 0.7409], ["Ti", 0.7163, 0.7066, 0.8323], ["O", 0.571, 0.0351, 0.7926], ["O", 0.7763, 0.2133, 0.4977], ["O", 0.3541, 0.6411, 0.6093], ["O", 0.9097, 0.3978, 0.4722], ["Ti", 0.9509, 0.4953, 0.7451], ["Ti", 0.4785, 0.8219, 0.8955], ["O", 0.6817, 0.074, 0.8709], ["O", 0.6098, 0.7865, 0.8648], ["O", 0.0414, 0.5331, 0.804], ["O", 0.1988, 0.2019, 0.6859], ["O", 0.069, 0.723, 0.8663], ["O", 0.6439, 0.3863, 0.6968], ["Ti", 0.6366, 0.1444, 0.9233], ["Ti", 0.1724, 0.4292, 0.8246], ["O", 0.6641, 0.7264, 0.7779], ["O", 0.2017, 0.1789, 0.7725], ["O", 0.5971, 0.3323, 0.8113], ["O", 0.4195, 0.5755, 0.8055], ["O", 0.1591, 0.2417, 0.5837], ["O", 0.3701, 0.8647, 0.4813], ["O", 0.7162, 0.7236, 0.6919], ["Ti", 0.9486, 0.958, 0.7672], ["O", 0.3205, 0.9388, 0.7991], ["Ti", 0.9541, 0.0853, 0.6745], ["Ti", 0.8799, 0.722, 0.7015], ["O", 0.2547, 0.7, 0.5223], ["O", 0.5159, 0.2402, 0.9524], ["O", 0.4343, 0.8534, 0.5738], ["Ti", 0.8337, 0.053, 0.8412], ["O", 0.7213, 0.5492, 0.8451], ["O", 0.9845, 0.0943, 0.7331], ["Al", 0.2456, 0.6048, 0.5691], ["O", 0.2967, 0.2817, 0.4959], ["O", 0.3107, 0.5739, 0.6953], ["Ti", 0.4643, 0.3071, 0.5224], ["Ti", 0.0315, 0.6956, 0.8064], ["O", 0.8931, 0.9463, 0.882], ["O", 0.9526, 0.8525, 0.5831], ["O", 0.5468, 0.0014, 0.5129], ["Ti", 0.4706, 0.9646, 0.7571], ["Ti", 0.0537, 0.2086, 0.7814], ["O", 0.1879, 0.5569, 0.9595], ["O", 0.7352, 0.0207, 0.5518], ["O", 0.7691, 0.2196, 0.9352], ["O", 0.2139, 0.6956, 0.7747], ["O", 0.258, 0.0184, 0.5382], ["Ti", 0.2884, 0.3491, 0.6041], ["Ti", 0.0943, 0.3259, 0.6833], ["Ti", 0.0684, 0.8326, 0.6225], ["Ti", 0.9268, 0.7932, 0.889], ["O", 0.3698, 0.2308, 0.5674], ["O", 0.184, 0.417, 0.644], ["Al", 0.2172, 0.8518, 0.7704], ["O", 0.0661, 0.9821, 0.6502], ["O", 0.3789, 0.076, 0.728], ["Ti", 0.4464, 0.5966, 0.6559], ["Ti", 0.6768, 0.54, 0.6886], ["O", 0.8342, 0.803, 0.491], ["Ti", 0.5947, 0.1727, 0.8262], ["O", 0.1976, 0.0841, 0.8648], ["O", 0.9884, 0.7215, 0.659], ["O", 0.7057, 0.8047, 0.5605], ["O", 0.4884, 0.4588, 0.5048], ["O", 0.2051, 0.545, 0.8688], ["O", 0.802, 0.0543, 0.666], ["Ti", 0.1603, 0.1447, 0.9172], ["Ti", 0.6014, 0.9123, 0.5667], ["O", 0.9791, 0.0879, 0.8133], ["Ti", 0.1553, 0.5934, 0.6594], ["O", 0.9561, 0.6666, 0.7516], ["O", 0.6221, 0.63, 0.9814], ["O", 0.8421, 0.544, 0.7008], ["O", 0.369, 0.3933, 0.9845], ["Ti", 0.4072, 0.3228, 0.8983], ["O", 0.3786, 0.7065, 0.8813], ["O", 0.5987, 0.5602, 0.6393], ["O", 0.8092, 0.6931, 0.9011], ["O", 0.7657, 0.4706, 0.9434], ["O", 0.8088, 0.9561, 0.7974], ["O", 0.656, 0.0242, 0.9616], ["Ti", 0.3236, 0.5823, 0.7574], ["Al", 0.3496, 0.2073, 0.7605], ["Ti", 0.3385, 0.8171, 0.6324], ["O", 0.9003, 0.8761, 0.7207], ["O", 0.8627, 0.8833, 0.9779], ["O", 0.2877, 0.4566, 0.5637], ["O", 0.1938, 0.9319, 0.724], ["O", 0.5624, 0.1613, 0.6733], ["O", 0.9776, 0.2388, 0.6593], ["O", 0.3303, 0.973, 0.6483], ["Ti", 0.3772, 0.5537, 0.8613], ["O", 0.8279, 0.4298, 0.7744], ["Ti", 0.7485, 0.3747, 0.8197], ["O", 0.242, 0.453, 0.7719], ["Ti", 0.3364, 0.0463, 0.8418], ["O", 0.5918, 0.9288, 0.7157], ["O", 0.3245, 0.3768, 0.8501], ["Ti", 0.8479, 0.895, 0.5404], ["Ti", 0.509, 0.3098, 0.6838], ["Ti", 0.643, 0.0266, 0.6704], ["O", 0.4624, 0.4725, 0.9019], ["O", 0.4084, 0.1687, 0.8112], ["Ti", 0.3089, 0.8692, 0.5392], ["O", 0.064, 0.506, 0.6976], ["O", 0.9563, 0.9937, 0.511], ["O", 0.2244, 0.0072, 0.945], ["O", 0.4393, 0.8038, 0.7527], ["Al", 0.8141, 0.5345, 0.8943], ["O", 0.5922, 0.2569, 0.5574], ["O", 0.4207, 0.3853, 0.6412], ["O", 0.7685, 0.2054, 0.8185], ["O", 0.9446, 0.3522, 0.979], ["O", 0.8313, 0.3813, 0.8728], ["Ti", 0.6505, 0.149, 0.5229], ["O", 0.5352, 0.5939, 0.7174]]}, "structure_after_r2scan": {"lattice_angstrom": [[11.361, 0.0, 0.0], [0.0, 11.361, 0.0], [0.0, 0.0, 31.243]], "sites_fractional": [["Ge", 0.0165, 0.0325, 0.4608], ["Ge", 0.2304, 0.2327, 0.4452], ["Ge", 0.9991, 0.5001, 0.4429], ["Ge", 0.2059, 0.6984, 0.4632], ["Ge", 0.4714, 0.9701, 0.4601], ["Ge", 0.804, 0.2942, 0.4506], ["Ge", 0.5334, 0.5257, 0.4566], ["Ge", 0.7364, 0.7325, 0.4503], ["Ge", 0.1272, 0.3753, 0.4022], ["Ge", 0.3782, 0.1138, 0.4104], ["Ge", 0.1212, 0.8699, 0.4193], ["Ge", 0.3714, 0.6227, 0.4158], ["Ge", 0.6338, 0.3791, 0.4118], ["Ge", 0.8858, 0.1319, 0.4086], ["Ge", 0.6176, 0.8749, 0.4115], ["Ge", 0.8706, 0.628, 0.4035], ["Ge", 0.0019, 0.2492, 0.36], ["Ge", 0.2468, 0.9912, 0.3661], ["Ge", 0.0026, 0.757, 0.3646], ["Ge", 0.2578, 0.504, 0.3631], ["Ge", 0.5032, 0.2499, 0.3663], ["Ge", 0.7489, 0.0019, 0.366], ["Ge", 0.4943, 0.7491, 0.3655], ["Ge", 0.7477, 0.4982, 0.3615], ["Ge", 0.125, 0.125, 0.3182], ["Ge", 0.375, 0.375, 0.3182], ["Ge", 0.125, 0.625, 0.3182], ["Ge", 0.375, 0.875, 0.3182], ["Ge", 0.625, 0.125, 0.3182], ["Ge", 0.875, 0.375, 0.3182], ["Ge", 0.625, 0.625, 0.3182], ["Ge", 0.875, 0.875, 0.3182], ["Ge", 0.0, 0.0, 0.2727], ["Ge", 0.25, 0.25, 0.2727], ["Ge", 0.0, 0.5, 0.2727], ["Ge", 0.25, 0.75, 0.2727], ["Ge", 0.5, 0.0, 0.2727], ["Ge", 0.75, 0.25, 0.2727], ["Ge", 0.5, 0.5, 0.2727], ["Ge", 0.75, 0.75, 0.2727], ["Ge", 0.125, 0.375, 0.2273], ["Ge", 0.375, 0.125, 0.2273], ["Ge", 0.125, 0.875, 0.2273], ["Ge", 0.375, 0.625, 0.2273], ["Ge", 0.625, 0.375, 0.2273], ["Ge", 0.875, 0.125, 0.2273], ["Ge", 0.625, 0.875, 0.2273], ["Ge", 0.875, 0.625, 0.2273], ["Ge", 0.0, 0.25, 0.1818], ["Ge", 0.25, 0.0, 0.1818], ["Ge", 0.0, 0.75, 0.1818], ["Ge", 0.25, 0.5, 0.1818], ["Ge", 0.5, 0.25, 0.1818], ["Ge", 0.75, 0.0, 0.1818], ["Ge", 0.5, 0.75, 0.1818], ["Ge", 0.75, 0.5, 0.1818], ["Ge", 0.125, 0.125, 0.1364], ["Ge", 0.375, 0.375, 0.1364], ["Ge", 0.125, 0.625, 0.1364], ["Ge", 0.375, 0.875, 0.1364], ["Ge", 0.625, 0.125, 0.1364], ["Ge", 0.875, 0.375, 0.1364], ["Ge", 0.625, 0.625, 0.1364], ["Ge", 0.875, 0.875, 0.1364], ["Ge", 0.9969, 0.9991, 0.0903], ["Ge", 0.2525, 0.2492, 0.0932], ["Ge", 0.9981, 0.5044, 0.09], ["Ge", 0.2476, 0.7534, 0.0883], ["Ge", 0.4992, 0.0001, 0.0899], ["Ge", 0.7466, 0.2512, 0.0899], ["Ge", 0.4969, 0.5061, 0.091], ["Ge", 0.755, 0.7441, 0.0905], ["Ge", 0.1333, 0.3802, 0.0503], ["Ge", 0.3715, 0.1283, 0.0453], ["Ge", 0.1201, 0.8786, 0.0411], ["Ge", 0.3722, 0.6274, 0.0425], ["Ge", 0.6239, 0.3843, 0.0461], ["Ge", 0.8668, 0.1194, 0.0449], ["Ge", 0.6266, 0.8684, 0.0478], ["Ge", 0.8738, 0.6203, 0.0394], ["Ge", 0.0103, 0.2476, 0.012], ["Ge", 0.2185, 0.0376, 0.0001], ["Ge", 0.9784, 0.7693, 0.9947], ["Ge", 0.2645, 0.4804, 0.9991], ["Ge", 0.4757, 0.2806, 0.0055], ["Ge", 0.7626, 0.9684, 0.0005], ["Ge", 0.523, 0.7323, 0.0008], ["Ge", 0.725, 0.5152, 0.9944], ["O", 0.2883, 0.2471, 0.9034], ["O", 0.4026, 0.3205, 0.7339], ["O", 0.193, 0.8549, 0.5861], ["O", 0.1156, 0.1567, 0.983], ["O", 0.1224, 0.149, 0.4772], ["O", 0.4763, 0.8031, 0.9538], ["O", 0.0356, 0.8649, 0.786], ["O", 0.0467, 0.3125, 0.8208], ["O", 0.5262, 0.1958, 0.8857], ["O", 0.5928, 0.9619, 0.6213], ["O", 0.0244, 0.7306, 0.9408], ["Ti", 0.2218, 0.1902, 0.5383], ["Ti", 0.5536, 0.7534, 0.7221], ["O", 0.096, 0.6408, 0.6008], ["O", 0.5292, 0.2192, 0.482], ["Ti", 0.2491, 0.0716, 0.6966], ["O", 0.8602, 0.7419, 0.8281], ["Ti", 0.0935, 0.5905, 0.9101], ["O", 0.967, 0.5026, 0.9067], ["O", 0.0969, 0.587, 0.4749], ["O", 0.4113, 0.953, 0.8795], ["O", 0.4403, 0.7642, 0.6632], ["O", 0.6349, 0.6337, 0.4749], ["O", 0.0272, 0.2302, 0.908], ["O", 0.1838, 0.777, 0.6603], ["Ti", 0.8996, 0.3172, 0.9213], ["O", 0.9979, 0.335, 0.7363], ["Ti", 0.6958, 0.7023, 0.8263], ["O", 0.547, 0.0194, 0.797], ["O", 0.7716, 0.2166, 0.4974], ["O", 0.3313, 0.6589, 0.6052], ["O", 0.9052, 0.401, 0.4715], ["Ti", 0.9171, 0.4935, 0.7422], ["Ti", 0.4686, 0.81, 0.8958], ["O", 0.6778, 0.0529, 0.8701], ["O", 0.5964, 0.7766, 0.8628], ["O", 0.0163, 0.5352, 0.7985], ["O", 0.1858, 0.2188, 0.6813], ["O", 0.0531, 0.7091, 0.8625], ["O", 0.6142, 0.3868, 0.6906], ["Ti", 0.6464, 0.1341, 0.9263], ["Ti", 0.1473, 0.4305, 0.8142], ["O", 0.6396, 0.7232, 0.7726], ["O", 0.186, 0.1886, 0.7685], ["O", 0.5689, 0.3206, 0.821], ["O", 0.3896, 0.587, 0.7986], ["O", 0.141, 0.2571, 0.5795], ["O", 0.36, 0.8753, 0.4801], ["O", 0.6891, 0.7244, 0.6866], ["Ti", 0.9191, 0.9631, 0.7629], ["O", 0.2935, 0.9347, 0.7976], ["Ti", 0.9228, 0.0924, 0.6702], ["Ti", 0.8512, 0.724, 0.6994], ["O", 0.2367, 0.7187, 0.5203], ["O", 0.5643, 0.2145, 0.967], ["O", 0.4219, 0.8691, 0.5728], ["Ti", 0.8289, 0.0444, 0.843], ["O", 0.7037, 0.5489, 0.8443], ["O", 0.9586, 0.098, 0.7286], ["Al", 0.2191, 0.6258, 0.5668], ["O", 0.2944, 0.2879, 0.4933], ["O", 0.2793, 0.5894, 0.6891], ["Ti", 0.4599, 0.3105, 0.5216], ["Ti", 0.0062, 0.6969, 0.8027], ["O", 0.8941, 0.9388, 0.8811], ["O", 0.9362, 0.8367, 0.5765], ["O", 0.5437, 0.0047, 0.5099], ["Ti", 0.4505, 0.9619, 0.7578], ["Ti", 0.033, 0.2092, 0.7758], ["O", 0.1888, 0.538, 0.9538], ["O", 0.7279, 0.0223, 0.5507], ["O", 0.7902, 0.2005, 0.9271], ["O", 0.1799, 0.7079, 0.7692], ["O", 0.2574, 0.0357, 0.5375], ["Ti", 0.2593, 0.3681, 0.6003], ["Ti", 0.0718, 0.3357, 0.6793], ["Ti", 0.0461, 0.8312, 0.6185], ["Ti", 0.9176, 0.782, 0.8889], ["O", 0.3543, 0.2543, 0.5672], ["O", 0.1479, 0.4352, 0.6389], ["Al", 0.1838, 0.8636, 0.7661], ["O", 0.0092, 0.9766, 0.6434], ["O", 0.3704, 0.0914, 0.7369], ["Ti", 0.4203, 0.6031, 0.6498], ["Ti", 0.6488, 0.5407, 0.6823], ["O", 0.8283, 0.8022, 0.4876], ["Ti", 0.5905, 0.15, 0.8314], ["O", 0.1739, 0.0593, 0.8666], ["O", 0.9698, 0.7223, 0.66], ["O", 0.6893, 0.8067, 0.5554], ["O", 0.486, 0.4614, 0.505], ["O", 0.1903, 0.5268, 0.8625], ["O", 0.7648, 0.0814, 0.6689], ["Ti", 0.1683, 0.1482, 0.9157], ["Ti", 0.5924, 0.9181, 0.5644], ["O", 0.9621, 0.0896, 0.809], ["Ti", 0.1233, 0.6069, 0.6585], ["O", 0.9159, 0.6666, 0.7506], ["O", 0.6203, 0.625, 0.9806], ["O", 0.8123, 0.5421, 0.6976], ["O", 0.372, 0.3779, 0.9806], ["Ti", 0.4041, 0.3029, 0.8676], ["O", 0.3622, 0.6993, 0.8813], ["O", 0.5724, 0.565, 0.6329], ["O", 0.804, 0.6845, 0.9044], ["O", 0.7567, 0.4616, 0.9431], ["O", 0.7906, 0.9536, 0.7983], ["O", 0.6737, 0.9986, 0.9561], ["Ti", 0.2934, 0.5992, 0.7503], ["Al", 0.3333, 0.2371, 0.7735], ["Ti", 0.3148, 0.8353, 0.6326], ["O", 0.8648, 0.8785, 0.7177], ["O", 0.8724, 0.8751, 0.9777], ["O", 0.2538, 0.4764, 0.5606], ["O", 0.1701, 0.9584, 0.7228], ["O", 0.5136, 0.1674, 0.6684], ["O", 0.9603, 0.244, 0.6552], ["O", 0.3146, 0.9877, 0.6536], ["Ti", 0.3541, 0.5593, 0.8536], ["O", 0.7988, 0.4232, 0.7736], ["Ti", 0.7249, 0.368, 0.8211], ["O", 0.2086, 0.4731, 0.7606], ["Ti", 0.3141, 0.0283, 0.8437], ["O", 0.5652, 0.9358, 0.7139], ["O", 0.3033, 0.3604, 0.8217], ["Ti", 0.8374, 0.8949, 0.5358], ["Ti", 0.4728, 0.3179, 0.6828], ["Ti", 0.6099, 0.0398, 0.6689], ["O", 0.4378, 0.4517, 0.8838], ["O", 0.3917, 0.1642, 0.821], ["Ti", 0.2988, 0.8829, 0.5378], ["O", 0.0374, 0.5137, 0.6967], ["O", 0.9485, 0.9959, 0.5088], ["O", 0.2456, 0.0208, 0.9456], ["O", 0.4142, 0.8021, 0.749], ["Al", 0.7974, 0.5295, 0.8937], ["O", 0.5819, 0.2541, 0.5576], ["O", 0.3872, 0.4063, 0.6416], ["O", 0.7493, 0.2001, 0.8187], ["O", 0.9368, 0.3457, 0.9779], ["O", 0.8161, 0.3797, 0.8708], ["Ti", 0.6443, 0.1519, 0.5214], ["O", 0.5085, 0.5942, 0.7113]]}, "definitions": "The barrier for holes is the channel's valence edge less the insulator's, and that for electrons is the insulator's conduction edge less the channel's. By our own rule, the glass's valence edge passes over one filled level for every 20 anions, which in oxides usually puts it 0.2 to 0.7 eV under the highest, and with nitrogen can put it further. Its conduction edge passes over up to as many empty levels that are spread over fewer than ten atoms.", "run_times": ["r²SCAN and HSE06 on the channel's crystal in our DFT code (8 atoms): 44 s on 16 vCPUs (Intel Xeon).", "melt, quench and vibrations of the glass with PET-MAD, 6 runs (106 atoms): 2,330 to 3,290 s each on 4 vCPUs (AMD EPYC).", "r²SCAN relaxation of the glass in our DFT code, 6 runs (106 atoms): 191 to 702 s each on 16 vCPUs (AMD EPYC, Intel Xeon).", "levels of the glass in our DFT code, once with HSE06 and twice with dielectric-dependent PBE0, 6 runs (106 atoms): 245 to 395 s each on 16 vCPUs (AMD EPYC).", "melt and quench of the insulator on the channel with PET-MAD, 10 runs (231 atoms): 935 to 1,271 s each on 16 vCPUs (AMD EPYC).", "r²SCAN relaxation of the stack in our DFT code, 10 runs (231 atoms): 268 to 1,085 s each on 16 vCPUs (AMD EPYC, Intel Xeon)."]}